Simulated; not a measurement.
{"formula": "Ba2RhGa2", "space_group": "C2/m", "property": "orbital make-up of the electronic states", "method": {"name": "r²SCAN, with Löwdin's projections of the states", "program": "our DFT code", "known_error": "In our tests on 61 crystals, our DFT code and VASP agreed within 0.05 eV on a centre and 1 point on a share nine times in ten, but another choice of orbitals often changes a share by 10 to 60% of itself, and typically moves a centre by 0.1 eV, or by 0.3 for an early metal's d and 0.7 for a metal's p."}, "notes": ["Our DFT code projects the states on free atoms' orbitals, made orthogonal by Löwdin's method, and our own script averages over energy, so counts and shares are approximate.", "A shell's centre is the mean energy of the middle 80% of its filled states, over all its element's atoms, and its marks are the means around their 10% and 90% points. Its count includes its share of the bonds, so a formally empty shell has one too.", "Energies are from the Fermi level, and states are counted down to −12 eV, or −17 for Ba 5p, Ga 4s and Ga 4p. A shell may have gaps between its marks, so its centre is a mean and needn't be a level. Weight in a distant band can pull a mark far out, and the centre too.", "Densities of states are of both spins, and are converged to about 5%, except beside narrow peaks and in dips. Those at the Fermi level are averaged over about 0.1 eV, so beside a steep edge they take in its tail.", "The rest of the states lies in shells that aren't named, such as most elements' outer s, or in no orbital, as between the atoms. Most metals' empty p shells aren't projected on, so their neighbours' counts and shares take in part of that weight.", "The empty d shell of Ba is projected on for the shares, and not for the counts.", "The d shell of Ba is wide enough to take in part of the neighbours' states, so its weight at the Fermi level can be too high.", "These states are calculated without spin–orbit coupling, which would split Ba 5p."], "structure": {"cell": {"a": 12.779, "b": 4.343, "c": 11.741, "beta": 117.88}, "sites": [["Ba", "4i", 0.0079, 0, 0.1586], ["Ba", "4i", 0.1916, 0, 0.6179], ["Rh", "4i", 0.3025, 0, 0.1637], ["Ga", "4i", 0.2935, 0, 0.9427], ["Ga", "4i", 0.4986, 0, 0.6246]], "relaxed_in": "r²SCAN", "starting_structure": "a calculated one from the Alexandria database"}, "values": {"filled_shells": {"Ba 5p": {"electrons_per_atom": 5.9, "centre_eV": -13.92, "lower_mark_eV": -14.3, "upper_mark_eV": -13.6}, "Rh 4d": {"electrons_per_atom": 8.6, "centre_eV": -2.14, "lower_mark_eV": -3.4, "upper_mark_eV": -1.1}, "Ga 4s": {"electrons_per_atom": 1.5, "centre_eV": -5.98, "lower_mark_eV": -7.5, "upper_mark_eV": -2.9}, "Ga 4p": {"electrons_per_atom": 2.5, "centre_eV": -1.83, "lower_mark_eV": -6.5, "upper_mark_eV": -0.2}}, "states_at_the_fermi_level_per_eV_per_atom": 0.62, "mean_states_per_eV_per_atom_in_ranges_from_the_fermi_level": {"−1.5 to 0 eV": 0.62, "−0.3 to 0 eV": 0.74, "0 to 0.3 eV": 0.68, "0 to 1.5 eV": 0.79}, "shares_at_the_fermi_level_percent": {"Ga 4p": 41, "Ba 5d": 33, "Rh 4d": 15, "Ga 4s": 2, "the rest": 8}, "states_at_the_fermi_level_per_eV_per_atom_of_its_element": {"Ba 5d": 0.52, "Rh 4d": 0.47, "Ga 4s": 0.038, "Ga 4p": 0.64}}, "ground_state": {"method": "r²SCAN", "program": "our DFT code", "energy_above_hull_meV_per_atom": 84, "magnetic_order": "none"}, "notes_on_the_results": {"notes": ["Within 1.5 eV of the Fermi level the density of states, per eV and atom and averaged over about 0.1 eV, is highest (0.98) at +1.25 eV. Within 1.5 eV of the Fermi level it is lowest (0.44) at −1.45 eV."]}, "run_times": {"this_property": ["Our DFT code, r²SCAN single point with density of states, 2 runs (10 atoms, 9×9×9 k-mesh, 16×16×16 k-mesh for the density of states): 2.2 to 4.7 min each on 16 vCPUs.", "Of these, the runs added for the analysis of the shells (methods run: r²SCAN) used 74 vCPU-minutes.", "Of these, the runs added for the analysis of the Fermi level (methods run: r²SCAN) used 35 vCPU-minutes.", "A calculation may also rest on runs that weren't added for it."]}}